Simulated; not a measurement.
{"formula": "Cu3Au4Zn2", "space_group": "C2/m", "property": "Mössbauer parameters", "of": {"nucleus": "197Au"}, "method": {"name": "r²SCAN", "program": "dft", "known_error": "Those of linear gold(I) were 11 to 38% too small, and those of square-planar gold(III) up to 1.9 mm/s off, most of all where the measured one is near zero."}, "notes": ["Spin–orbit coupling is left out, which can move the gradients at and beside Au. In our tests it moved some heavy elements' by next to nothing, and Bi's in Bi₂Se₃ by over half."], "structure": {"cell": {"a": 8.409, "b": 3.97, "c": 8.176, "beta": 104.59}, "sites": [["Cu", "2a", 0, 0, 0], ["Cu", "4i", 0.3397, 0, 0.4536], ["Au", "4i", 0.0157, 0, 0.3331], ["Au", "4i", 0.3352, 0, 0.1118], ["Zn", "4i", 0.3209, 0, 0.7672]], "relaxed_in": "r²SCAN", "starting_structure": "a calculated one from the Alexandria database"}, "values": {"sites": {"Au1": {"isomer_shift_mm_per_s": null, "quadrupole_splitting_mm_per_s": -0.72, "Vzz_1e21_V_per_m2": -6.34, "asymmetry": 0.66, "Vzz_axis": "at 56° to its shortest bond (to Cu)"}, "Au2": {"isomer_shift_mm_per_s": null, "quadrupole_splitting_mm_per_s": 1.1, "Vzz_1e21_V_per_m2": 10.4, "asymmetry": 0.08, "Vzz_axis": "at 47° to its shortest bond (to Zn)"}}}, "ground_state": {"method": "r²SCAN", "program": "dft", "energy_above_hull_meV_per_atom": 3, "magnetic_order": "none"}, "notes_on_the_results": {"notes": ["The parameters are for atoms at rest. Velocities are for the γ ray of 77.3 keV. The splitting has the sign of eQVzz, for the ground level's tabulated quadrupole moment Q of +547 mb (Stone, IAEA, INDC(NDS)-0833, 2021). A site's number counts its element's sites in the structure's order.", "At Au1 the isomer shift comes out as +1.82 mm/s.", "At Au2 the isomer shift comes out as +1.53 mm/s.", "By Löwdin's projections in the DFT code, Au1's d orbitals hold 9.76 electrons, and dxy + dx²−y² − (dxz + dyz)/2 − dz² is 0.00, with z along the axis of Vzz; Au2's d orbitals hold 9.77 electrons, and dxy + dx²−y² − (dxz + dyz)/2 − dz² is −0.02, with z along the axis of Vzz. These counts move charge from anions to cations, so they compare only between sites with like neighbours, and to about 0.03 electron. A positive imbalance makes Vzz more positive, but uneven p orbitals, which aren't counted, often outweigh it.", "The isomer shift is against a source in Pt, from the density at the nucleus by a straight line that is fitted to the measured shifts of 12 sites. It misses those by nearly a fifth of their range, so the shift isn't given as a value."]}, "run_times": {"this_property": ["r²SCAN single point with electric field gradients (9 atoms, 3,072 k-points): 86 s on 16 vCPUs (Intel Xeon).", "r²SCAN single point with electric field gradients on a coarser k-mesh as a check (9 atoms, 1,536 k-points): 3.2 min on 4 vCPUs (Intel Xeon).", "r²SCAN single point (9 atoms, 675 k-points): 21 s on 16 vCPUs (AMD EPYC).", "Together these used 41 vCPU-minutes."]}}